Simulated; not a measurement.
{"formula": "Rb2WO4", "space_group": "C2/m", "property": "relaxed structure and formation energy", "method": {"name": "r²SCAN", "program": "dft", "known_error": "On oxides and halides in our tests, it missed measured formation enthalpies by 0.07 eV per atom and volumes by 1% on average. Its competing phases and elements may have used one too. Put on one zero, their energies agreed within 0.13 meV per atom in nine of ten, but about one magnetic run in fifty ended in another state."}, "notes": ["A learned potential took the relaxation's first steps, and DFT finished it. No distortion of lower symmetry was looked for, except any that an order of spins or orbitals brings, so the crystal may be unstable against one.", "The values with spin–orbit coupling rest on a further run, with no atom moved. All the others leave it out.", "The hull is built from a list of measured and predicted phases of these elements, in the same method. Most of those were relaxed by a learned potential and then loosely by DFT, which in a few left the potential's cell as it was.", "In our tests the cohesive energies of 22 transition metals missed by 0.4 eV per atom on average, and a compound carries its elements' errors in proportion.", "A label such as Rb1 counts that element's sites, in the structure's order.", "The formation energy is relative to bcc Rb, bcc W and O₂ molecules.", "In a wide-gap oxide of Ti, V, Nb, Ta, Mo or W, the gap in r²SCAN is typically 0 to 15% below the measured edge of absorption, by our tests."], "values": {"formation_energy_eV_per_atom": -2.364, "energy_above_hull_meV_per_atom": 0, "cohesive_energy_eV_per_atom": 5.34, "band_gap_eV": 5.22, "gap_is_direct": false, "least_direct_gap_eV": 5.35, "density_g_per_cm3": 4.86, "volume_Å3_per_atom": 20.43, "magnetic_order": "none", "formation_energy_with_spin_orbit_eV_per_atom": -2.357, "band_gap_with_spin_orbit_eV": 5.22, "least_direct_gap_with_spin_orbit_eV": 5.36, "dimensions_of_bonding": 3, "is_polar": false, "nearest_neighbours_Å": {"W–O": 1.78, "Rb–O": 2.82}, "neighbours": {"Rb1": "8 O at 2.87 to 3.30 Å", "Rb2": "8 O at 2.82 to 3.31 Å", "W": "4 O (3 at 1.78 and 1 at 1.79 Å) [WO₄ tetrahedron]", "O1": "1 W at 1.79 Å and 4 Rb (1 at 2.87, 1 at 3.01 and 2 at 3.31 Å)", "O2": "1 W at 1.78 Å and 4 Rb (1 at 2.82, 1 at 2.91 and 2 at 3.30 Å)", "O3": "1 W at 1.78 Å and 4 Rb at 2.90 to 3.07 Å"}, "shortest_distances_of_other_pairs_Å": {"Rb–Rb": 3.62, "Rb–W": 3.67}, "lowest_mixture_of_other_formulas": [{"formula": "Rb2W2O7", "space_group": "P2_1/c", "share_of_atoms": 0.524, "formation_energy_eV_per_atom": -2.39, "structure_is_from": "the Materials Project"}, {"formula": "Rb4WO5", "space_group": "P-1", "share_of_atoms": 0.476, "formation_energy_eV_per_atom": -2.081, "structure_is_from": "the Materials Project"}], "energy_above_that_mixture_meV_per_atom": -122}, "measured": ["Measured at an unlisted temperature: a = 12.841 Å, b = 6.285 Å, c = 7.854 Å and β = 115.82° (Kools et al., Acta Crystallographica B 26, 1974, 1970; COD 2107024). The relaxed volume is 0.3% larger. In the measured cell, the relaxed fractional coordinates put every atom within 0.13 Å of its measured place. One W atom's 4 nearest O in the measured crystal lie at a mean of 1.85 Å, and in the relaxed one the same atoms lie at a mean of 1.78 Å. Either the calculation or the measurement may be at fault, since published coordinates are often much less sure than the cell.", "Measured: volume 20.38 Å³/atom (diffraction)."], "structure": {"cell": {"a": 12.874, "b": 6.27, "c": 7.874, "beta": 115.82}, "sites": [["Rb", "4i", 0.0104, 0, 0.2368], ["Rb", "4i", 0.3444, 0, 0.2553], ["W", "4i", 0.3257, 0, 0.7774], ["O", "4i", 0.1746, 0, 0.6258], ["O", "4i", 0.4097, 0, 0.6472], ["O", "8j", 0.1421, 0.2681, 0.0782]], "relaxed_in": "r²SCAN", "before_relaxation": {"source": "a measured one from the Crystallography Open Database", "space_group": "C2/m", "cell": {"a": 12.841, "b": 6.285, "c": 7.854, "beta": 115.82}, "sites": [["Rb", "4i", 0.017, 0, 0.243], ["Rb", "4i", 0.346, 0, 0.262], ["W", "4i", 0.325, 0, 0.773], ["O", "4i", 0.164, 0, 0.623], ["O", "4i", 0.416, 0, 0.649], ["O", "8j", 0.141, 0.261, 0.074]]}}, "notes_on_the_results": {"notes": ["Another structure of this formula, one built by analogy with a form of Li₂WO₄, in space group C2/c, lies 8 meV per atom above the crystal.", "The relaxed crystal is itself among the listed phases, one from the Materials Project, and the Materials Project or the COD lists a sample in its space group.", "No moments survive from a start with parallel spins.", "The band gap is indirect, from the zone-boundary point k = (1, 0, −0.5) to Γ. The least direct gap lies at Γ. Here k is in the reciprocal axes of the conventional cell."]}, "run_times": {"relaxation_and_ground_state": ["r²SCAN single point, 2 runs (14 atoms): 8 s (30 k-points) and 11 s (36 k-points, spin-polarised) on 4 vCPUs (AMD EPYC).", "r²SCAN single point (14 atoms, 144 k-points): 9 s on 16 vCPUs (AMD EPYC).", "r²SCAN relaxation (14 atoms, 36 k-points, 4 steps): 8 s on 16 vCPUs (AMD EPYC).", "r²SCAN single point with band energies (14 atoms, 36 k-points, bands at 79 k-points): 8 s on 16 vCPUs (AMD EPYC).", "r²SCAN single point with band energies, 2 runs (14 atoms, 36 k-points): 7 s (bands at 15 k-points) and 12 s (bands at 18 k-points) on 4 vCPUs (AMD EPYC).", "r²SCAN+SOC single point with band energies (14 atoms, 30 k-points, bands at 11 k-points): 15 s on 16 vCPUs (AMD EPYC).", "Together these used 13 vCPU-minutes."]}}